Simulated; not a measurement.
{"formula": "GaAlSb2", "space_group": "I-42d", "property": "band gap's change with temperature", "method": {"name": "the non-adiabatic theory of Allen, Heine and Cardona, with r²SCAN's electrons and harmonic phonons from displaced atoms in a supercell, and a learned potential's thermal expansion", "program": "VASP 6.6.1, with our DFT code for the Born charges, the electronic permittivity and the expansion's effect on the gap; UPET 0.3.1 for the learned potentials; phonopy 4.13.0 to test the phonons; and our own scripts for the force constants, the longest polar waves, Fröhlich's estimate and the expansion", "known_error": "In our tests on tetrahedral group IV, III–V and II–VI semiconductors, 12 slopes near 300 K were typically 12% off measurement, mostly too gentle, and 15 zero-point shifts 40% off (most against the values in Miglio et al., arXiv:2011.12765), mostly too large in size, but other crystals may err far more: in LiH the method missed nearly all of the gap's measured fall from 0 to 300 K."}, "notes": ["Each shift, and each change of the cell, is from the static crystal, whose atoms are at rest. A band edge's shift is positive upward in energy. The edges' wave vectors are the ground state's, and a real or warm crystal may order its valleys otherwise. Excitons, spin–orbit coupling and the phonons' anharmonicity are left out.", "The thermal expansion is by the quasi-harmonic approximation to first order, in the learned potential PET-OMAD, on a structure that the potential relaxed and DFT didn't. Its strains are put on the cell that is given, and DFT gives their effect on the gap.", "Such potentials' expansions are typically 10 to 20% off measurement, and sometimes far more, and they often err on which axis expands more.", "The phonons were calculated in one supercell, of 64 atoms and with one wave vector for its electrons, and interpolated to a mesh of 12×12×12, with a correction for longer polar waves.", "With Sb, spin–orbit coupling can change an edge and its shift.", "The vibrations are calculated without rVV10, in the cell that was relaxed with it.", "Fröhlich's binding, αħω, is what the field of the polar phonons alone would give a carrier at its band edge, and is only for comparison. Its mass is the square of the mean of √m over directions and over the edge's bands, a polar phonon's energy from the edge.", "A band edge's k is in the reciprocal vectors of the cell that is given.", "The gap at 300 K is the ground state's gap without spin–orbit coupling plus the shift, so it has that gap's error.", "The remaining notes are on the crystal's structure and ground state.", "Without spin–orbit coupling, a narrow gap in r²SCAN+rVV10 of a compound of Sb, Te, Hg or Tl can be too wide as well as too narrow.", "With spin–orbit coupling a gap in r²SCAN+rVV10 is usually too narrow, so it needn't be nearer the real one than the gap without."], "values": {"slope_at_300_K_meV_per_K": -0.33, "zero_point_shift_meV": -44, "shift_at_300_K_meV": -115, "change_from_0_to_300_K_meV": -71, "band_gap_at_300_K_in_r²SCAN+rVV10_eV": 0.98, "by_vibrations_at_a_fixed_lattice": {"slope_at_300_K_meV_per_K": -0.32, "zero_point_shift_meV": -36, "shift_at_300_K_meV": -109}, "by_thermal_expansion": {"slope_at_300_K_meV_per_K": -0.01, "zero_point_shift_meV": -8, "shift_at_300_K_meV": -6}, "valence_edge_at_a_fixed_lattice": {"at": "Γ", "slope_at_300_K_meV_per_K": 0.14, "zero_point_shift_meV": 18, "shift_at_300_K_meV": 49}, "conduction_edge_at_a_fixed_lattice": {"at": "the zone-boundary point k = (0.5, 0.5, 0)", "slope_at_300_K_meV_per_K": -0.18, "zero_point_shift_meV": -18, "shift_at_300_K_meV": -60}, "frohlich_coupling": {"hole": 0.09, "electron": 0.068}, "frohlich_binding_meV": {"hole": 3, "electron": 2}, "frohlich_mass_m_e": {"hole": 0.34, "electron": 0.19}, "mean_electronic_permittivity": 12.2, "mean_static_permittivity": 13.4, "mean_polar_phonon_meV": 32, "mean_phonon_meV": 22, "rms_displacement_along_one_axis_pm": {"Al": {"0 K": 5.4, "300 K": 10.3}, "Ga": {"0 K": 4.5, "300 K": 10.4}, "Sb": {"0 K": 3.9, "300 K": 9.6}}, "volume_change_in_a_learned_potential_percent": {"0 K": 0.34, "300 K": 0.37}, "axes_change_at_300_K_in_a_learned_potential_percent": {"a": 0.09, "c": 0.18}}, "structure": {"cell": {"a": 6.141, "c": 12.228}, "sites": [["Ga", "4a", 0, 0, 0], ["Al", "4b", 0, 0, 0.5], ["Sb", "8d", 0.2476, 0.25, 0.125]], "relaxed_in": "r²SCAN+rVV10", "starting_structure": "a calculated one from the Alexandria database"}, "ground_state": {"method": "r²SCAN+rVV10", "program": "our DFT code", "energy_above_hull_meV_per_atom": 3, "band_gap_eV": 1.1, "band_gap_with_spin_orbit_eV": 0.89, "magnetic_order": "none"}, "notes_on_the_results": {"notes": ["A second learned potential, PET-MAD, gives its own expansion, likewise of a structure that it relaxed, which moves the gap by −10 meV at 0 K and −15 meV at 300 K, with a slope of −0.038 meV/K.", "Halving that mesh moves the shifts at 0 and 300 K by 3 and 1 meV, and the slope by 0.02 meV/K.", "In VASP's runs for the vibrations, the gap between the wave vectors of the ground state's edges is 1.11 eV before any shift."]}, "run_times": {"this_property": ["Our DFT code, r²SCAN single point (8 atoms, 5×5×5 k-mesh): 9 s on 4 vCPUs (AMD EPYC).", "Our DFT code, r²SCAN DFPT permittivity and Born charges with their ground state (8 atoms, 5×5×5 k-mesh, 9×9×9 k-mesh for the density and further k-points of its own for the field's response): 66 s on 16 vCPUs (AMD EPYC).", "The learned potential PET-OMAD, relaxation, and quasi-harmonic phonons in supercells (8-atom unit cell): 2.0 min on 4 vCPUs (AMD EPYC).", "Our DFT code, r²SCAN+rVV10 single point, 7 runs (8 atoms, 200 k-points): 11 to 14 s each on 4 vCPUs (AMD EPYC), summing to 88 s.", "Our DFT code, r²SCAN+rVV10 single point with band energies, 10 runs (8 atoms, 36 k-points): from 7 s (bands at 3 k-points) to 14 s (bands at 31 k-points) on 4 vCPUs (AMD EPYC), summing to 1.9 min.", "The learned potential PET-MAD, relaxation, and quasi-harmonic phonons in supercells (8-atom unit cell): 1.9 min on 4 vCPUs (Intel Xeon)."]}}